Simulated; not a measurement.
{"formula": "CsBr", "space_group": "Pm-3m", "property": "relaxed structure and ground state", "method": {"name": "AM05", "program": "VASP 6.6.1", "in_general": "The crystal is relaxed with density functional theory in VASP, a plane-wave PAW code, using AM05, a GGA functional, with spin. DFT starts from a learned potential's guess (PET-MAD or PET-OMat) where that lies near the starting structure, and from the starting structure too where the guess goes far. A few collinear magnetic orders are tried wherever a moment survives, and the relaxation keeps the starting symmetry unless such an order lowers it. All this is at 0 K, for perfectly ordered crystals, without zero-point energy, spin–orbit coupling, a Hubbard U or long-range dispersion forces. VASP gives the energies, forces and stresses, and our own optimiser moves the atoms and the cell, with the stress corrected for the finite cutoff."}, "structure": {"cell": {"a": 4.339}, "sites": [["Cs", "1a", 0, 0, 0], ["Br", "1b", 0.5, 0.5, 0.5]], "relaxed_in": "AM05", "starting_structure": "a measured one from the Crystallography Open Database", "before_relaxation": {"space_group": "Pm-3m", "cell": {"a": 4.286}, "sites": [["Cs", "1a", 0, 0, 0], ["Br", "1b", 0.5, 0.5, 0.5]]}}, "values": {"volume_Å3_per_atom": 40.84, "density_g_per_cm3": 4.33, "formation_energy_eV_per_atom": -1.731, "band_gap_eV": 4.37, "least_direct_gap_eV": 4.38, "magnetic_order": "none"}, "measured": ["Measured at an unlisted temperature: a = 4.286 Å (Wyckoff, Crystal Structures, volume 1, 1963; COD 9008788). That cell is probably in the old kX units, and so may be 0.2% too short. The relaxed volume is 3.8% larger."], "notes_on_the_results": {"notes": ["Relaxed CsBr: space group Pm-3m, 2 atoms in the primitive cell, 40.84 Å³ per atom, 4.33 g/cm³", "Neighbours: Cs has 8 Br at 3.76 Å [CsBr₈ cube]. Br has 8 Cs at 3.76 Å.", "Formation energy: −1.731 eV per atom, from bcc Cs (space group Im-3m) and solid Br₂ (space group Cmce).", "Magnetism: no moments survive from a start with parallel spins.", "Band gap (AM05): 4.37 eV, indirect, from M to Γ. The least direct gap is 4.38 eV, at Γ."]}, "run_times": {"this_calculation": ["The learned potential PET-MAD, first guess at the structure, which DFT may not use (2 atoms): 14 s on 4 vCPUs (Intel Xeon).", "VASP, AM05 single point (2 atoms, 54 k-points, spin-polarised, light settings): 8 s on 16 vCPUs (AMD EPYC).", "The learned potential PET-OMat, finite-difference Hessian to precondition DFT's relaxation, 2 runs (2 atoms): 8 to 10 s each on 4 vCPUs (AMD EPYC).", "VASP, AM05 relaxation, 2 runs (2 atoms, 3 steps): 17 s (54 k-points) and 27 s (256 k-points) on 16 vCPUs.", "VASP, AM05 single point with band energies (2 atoms, 108 k-points, bands at 60 k-points): 17 s on 16 vCPUs (AMD EPYC).", "Together these used 21 vCPU-minutes."]}}